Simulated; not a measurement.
{"step": "SiH3N(C(CH3)(NCH3))(CH3)* → SiH2N(C(CH3)(NCH3))(CH3)* + H*", "face": "Cu(111)", "about": "Part of a network of reactions for the thermal atomic layer deposition of Cu on itself. The slab was cut from the crystal at rev-vdW-DF2's lattice (a = 3.608 Å), and is 6.2 Å thick, with its lowest 50% of atoms held. In rev-vdW-DF2's tests of this slab with Cl, CO and an adatom, a finer k-mesh than the energies' moved an energy of adsorption by up to 0.02 eV (1.4%), a wider cell (where the site was the same) by 0.03 eV (2.2%), and more held layers by 0.04 eV (3.0%), where the percentages are of those energies' mean size.", "method": "Plane-wave PAW DFT in our DFT code. rev-vdW-DF2 made the structures and vibrations, from starts that learned potentials proposed, and r²SCAN+rVV10, optB88-vdW and RPBE are single points on those structures. optB88-vdW is close kin to rev-vdW-DF2, so their agreement shows little, and RPBE has no dispersion, so it binds large fragments too weakly. A star marks what is adsorbed. Each fragment is alone in its cell on a clean face, where a film that grows is crowded and rough. Energies are electronic, with no zero-point energy unless they say so. The slab is Cu64, with its lowest 32 atoms held, in a cell of 0.90 nm² by 25 Å, with a dipole correction. Its k-mesh is 2×2 shifted for structures and 4×4 shifted for energies, which are extrapolated from a Gaussian smearing of 0.2 eV. Each energy had a search for lower electronic states. rev-vdW-DF2's also tested for a magnet, and the other methods have spin only where it found one. Wavenumbers are with the slab held still, so by the reduced mass the stretch of a bond to one of its atoms is too low, by up to about half where that atom is much the lighter. Reactants and products are each at their lowest found, and apart, from runs that aren't among those timed here. For a metal complex that any cycle doses, a whole silane, H2, O2, O3 and N2O, that is only among the forms in which it lands from the gas. Free molecules and solids were relaxed in rev-vdW-DF2 too, in cells and meshes of their own, and each method has one cutoff for them and the slab. Atoms count as bonded within 1.22 times the sum of their covalent radii plus 0.1 Å, and hollows of different stacking aren't told apart.", "search": "The learned potential PET-MAD began 18 scans and 40 guesses with the bonds half made, and refined the lowest, which it also tried at 24 other places. Another learned potential climbed from 32 copies of the lowest tops. DFT tried 2 of the lowest paths, and a lower one may exist. Moves between sites and conformers are taken to be faster than the step. One calculator jumped between all these structures, which is the likely cause of any warning on its trajectory's energy.", "known_errors": ["Against 15 barriers of small molecules on Ru, Rh, Ir and NiAl, derived from measurements (three are those of functionals that match molecular beams, one of them RPBE), the mean absolute error was 0.41 eV (46% of the mean size) in rev-vdW-DF2, 0.50 (55%) in r²SCAN+rVV10, 0.35 (39%) in optB88-vdW and 0.16 (18%) in RPBE. On average rev-vdW-DF2 put the 7 from the gas 0.56 eV (77%) too low, the 5 splittings on the surface 0.29 eV (31%) too low and the 3 recombinations 0.28 eV (22%) too high. In rev-vdW-DF2, 29 differences between them of over 0.2 eV (0.87 on average) were 58% off, and 86% had the right sign. So rev-vdW-DF2 missed our pass mark (0.2 eV and 25%, with differences under 50% off and 85% right in sign). RPBE met it. Trends between faces are barely tested. No measured case had a halogen, a precursor or a large ligand, or was on Mo or a silicide.", "A random 162 steps were searched again on PET-MAD alone, about three times as hard and from another seed. In rev-vdW-DF2 its top was over 0.1 eV lower (about 14% of a typical barrier) in 24, and that much higher in 11. Only 10 of the lower ones were converged saddles that lead to the products, and those were at most 0.5 eV lower.", "As a test of the program alone, VASP made r²SCAN+rVV10 single points on the same structures for 1099 steps of smaller fragments without spin. Its barriers differed from our DFT code's by a mean 0.004 eV (0.6% of their mean size), and by at most 0.03."], "outcome": "The top is a saddle that was converged on DFT's forces, with a negative curvature along its mode. DFT relaxations from its two sides gave the structures before and after it. Those could stop at 0.05 eV/Å, so either may be a shelf and no true minimum.", "top_above_the_reactants_eV": {"rev-vdW-DF2": 0.04, "r²SCAN+rVV10": 0.03, "optB88-vdW": 0.05, "RPBE": 0.03, "range": "0.02 eV, of values near zero (0.02 eV without RPBE)"}, "top_above_the_free_molecule_eV": {"rev-vdW-DF2": -0.86, "r²SCAN+rVV10": -1.45, "optB88-vdW": -0.78, "RPBE": 0.84, "range": "2.29 eV, 233% of their mean size (0.67 eV without RPBE)", "signs": "differ, but only by RPBE's"}, "reaction_energy_eV": {"rev-vdW-DF2": -0.63, "r²SCAN+rVV10": -0.6, "optB88-vdW": -0.68, "RPBE": -0.74, "range": "0.14 eV, 21% of their mean size (0.08 eV without RPBE)", "signs": "agree"}, "rates": {"about": "By transition-state theory, at kT/h over the highest in free energy of the top and the two sides, with no tunnelling, diffusion or count of equivalent paths. Where two fragments meet, a constant is per site, and is to be multiplied by both coverages. The adsorbate's atoms vibrate harmonically on a rigid slab, with imaginary modes and those under 50 cm⁻¹ raised to that, which understates the entropy of what is loosely bound.", "°C": [200, 300, 400], "forward": {"rev-vdW-DF2_zero_point_change_to_the_top_eV": -0.06, "rev-vdW-DF2_prefactor_over_the_top_at_300_°C_per_s": "8.2e+12", "log10_rate_constant_per_s": {"rev-vdW-DF2": [13.0, 13.1, 13.1], "r²SCAN+rVV10": [13.0, 13.1, 13.1], "optB88-vdW": [12.9, 13.0, 13.0], "RPBE": [13.0, 13.1, 13.1], "range": [0.1, 0.1, 0.1], "range_without_RPBE": [0.1, 0.1, 0.1]}}, "backward": {"rev-vdW-DF2_zero_point_change_to_the_top_eV": -0.04, "rev-vdW-DF2_prefactor_over_the_top_at_300_°C_per_s": "3.4e+12", "log10_rate_constant_per_s": {"rev-vdW-DF2": [5.7, 7.0, 7.9], "r²SCAN+rVV10": [6.1, 7.3, 8.1], "optB88-vdW": [5.1, 6.4, 7.3], "RPBE": [4.6, 6.1, 7.1], "range": [1.5, 1.2, 1.0], "range_without_RPBE": [1.0, 0.9, 0.8]}}, "from_the_gas": {"about": "Of an ideal gas that is trapped at every collision, and then either leaves or takes this step, on 15 sites a nm².", "collisions_per_site_and_s_at_10_Pa": [7500.0, 6800.0, 6300.0], "log10_chance_per_collision": {"rev-vdW-DF2": [0.0, 0.0, -0.2], "r²SCAN+rVV10": [0.0, 0.0, 0.0], "optB88-vdW": [0.0, -0.1, -0.4], "RPBE": [-15.2, -13.6, -12.4], "range": [15.2, 13.6, 12.4], "range_without_RPBE": [0.0, 0.1, 0.4]}}}, "in_rev-vdW-DF2": {"apart": {"SiH3N(C(CH3)(NCH3))(CH3)*": "N to 1 Cu; Si to 3 Cu; H to 1 Cu (×2)", "SiH2N(C(CH3)(NCH3))(CH3)*": "N to 1 Cu; Si to 3 Cu", "H*": "H to 3 Cu"}, "along_the_path": {"before": {"eV_against_the_top_on_the_structures_mesh": -0.04, "parting_Si16–H19_Å": 1.66, "bonded": "N to 1 Cu; Si to 3 Cu; H to 1 Cu (×2)"}, "top": {"eV_against_the_top_on_the_structures_mesh": 0.0, "parting_Si16–H19_Å": 1.92, "bonded": "N to 1 Cu; Si to 3 Cu; H to 1 Cu (×2)"}, "after": {"eV_against_the_top_on_the_structures_mesh": -0.53, "parting_Si16–H19_Å": 3.17, "bonded": "N to 1 Cu; Si to 3 Cu; H to 3 Cu"}}, "at_the_top": {"bonds_to_the_slab_Å": {"N5–Cu(s)": [2.07], "Si16–Cu(s)": [2.31, 2.34, 2.73], "H17–Cu(s)": [1.74], "H19–Cu(s)": [1.59]}, "own_bonds_Å": {"C1–N5": 1.47, "N5–C6": 1.3, "C6–C7": 1.51, "C6–N11": 1.39, "N11–C12": 1.47, "N11–Si16": 1.83, "Si16–H17": 1.6, "Si16–H18": 1.5}, "bader_charge_e": -0.15, "bader_charges_e": {"C1": 0.31, "N5": -1.12, "C6": 1.0, "C7": 0.01, "N11": -1.38, "C12": 0.31, "Si16": 2.04}, "work_function_eV": {"clean": 5.02, "with_it": 3.38}, "d_band_centre_of_the_bonded_atoms_when_clean_eV": -2.44, "largest_move_of_a_slab_atom_Å": 0.19, "wavenumbers_cm-1": "508i 37 66 70 88 109 130 179 181 196 246 266 276 318 350 388 425 433 508 532 594 645 685 739 815 950 995 1018 1063 1073 1092 1101 1109 1149 1282 1349 1374 1405 1408 1417 1429 1439 1448 1458 1494 1536 1559 2076 2888 2911 2945 2954 2972 2986 3004 3009 3088", "structure_Å": "C1 0.00 0.00 2.86; H2 0.81 -0.75 2.80; H3 -0.86 -0.41 2.30; H4 -0.31 0.12 3.91; N5 0.39 1.27 2.24; C6 1.07 2.13 2.95; C7 1.75 1.76 4.24; H8 1.57 0.72 4.52; H9 2.84 1.90 4.14; H10 1.42 2.41 5.07; N11 1.23 3.44 2.51; C12 2.29 4.24 3.16; H13 2.37 5.20 2.64; H14 2.07 4.44 4.22; H15 3.27 3.74 3.07; Si16 -0.20 4.42 1.92; H17 -1.29 3.25 1.78; H18 -0.71 5.12 3.15; H19 0.87 5.92 1.42; Cu(s) 0.16 1.24 0.18; Cu(s) 1.46 3.43 -0.01; Cu(s) 0.14 5.68 0.03; Cu(s) -1.22 3.45 0.06"}}, "notes": ["In RPBE the reactant lies above the free molecule at this structure, so that method's rates here mean little."], "doubts": ["Some of these results are doubtful; see the notes after them."], "notes_on_the_results": {"doubts": ["On PET-MAD the molecule broke as it landed in 48 of 112 tries, so it probably also has a faster way to split than this one."]}, "run_times": ["a search for a fragment's poses with the learned potential PET-MAD (83 atoms): 1,790 s on 16 vCPUs (AMD EPYC).", "a search for a step's saddles with the learned potential PET-MAD (83 atoms): 1,393 s on 16 vCPUs (AMD EPYC).", "rev-vdW-DF2 search for a saddle and its ends in our DFT code, with the learned potential PET-MAD choosing the steps, 2 runs (83 atoms): 445 to 449 s each on 16 vCPUs (AMD EPYC).", "rev-vdW-DF2 relaxation of a slab in our DFT code (64 atoms): 33 s on 16 vCPUs (AMD EPYC).", "rev-vdW-DF2 single point on a slab in our DFT code, with a search for lower electronic states, 3 runs (64 to 83 atoms): 22 to 635 s each on 16 vCPUs (AMD EPYC).", "r²SCAN+rVV10 single point on a slab in our DFT code, with a search for lower electronic states, 2 runs (64 to 83 atoms): 210 to 311 s each on 16 vCPUs (AMD EPYC).", "optB88-vdW single point on a slab in our DFT code, with a search for lower electronic states, 2 runs (64 to 83 atoms): 73 to 277 s each on 16 vCPUs (Intel Xeon).", "RPBE single point on a slab in our DFT code, with a search for lower electronic states, 2 runs (64 to 83 atoms): 50 to 121 s each on 16 vCPUs (AMD EPYC, Intel Xeon).", "searches for saddles and their ends with a learned potential, and not DFT (83 atoms): 20 s on one shared H100.", "rev-vdW-DF2 force constants of an adsorbate by finite differences in our DFT code, 4 runs (83 atoms): 307 to 607 s each on 16 vCPUs (AMD EPYC)."]}